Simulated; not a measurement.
{"formula": "CrMnIr2", "space_group": "Pmm2", "property": "magnetocrystalline anisotropy and orbital moments", "method": {"name": "r²SCAN with spin–orbit coupling, in the projected form, by second variation, summed by tetrahedra", "program": "dft", "known_error": "On 20 ferromagnetic metals in our tests, given their measured structures and orders, it had the measured easy direction for 16 and the anisotropy constant within a factor of two for 10, but another order can reverse its sign. r²SCAN has no unique form for spins that can tilt. On 60 random magnets with small cells, in the DFT code but with smearing, older PAW data and coarser k-meshes, the spin–orbit part in its multicollinear form, which we trust less, differed from the projected form's by a median of 21%, and had the other sign for 6. In the projected form, second variation came within 10% of self-consistent runs for 56 of the 58 of those that had both."}, "notes": ["In the calculated order, spins are opposed in all of the Cr–Mn pairs at 2.70 Å and in all of the Cr–Cr pairs at 2.76 Å. The real crystal's pattern can be another.", "With so heavy an element, second variation can be a third off a self-consistent result.", "The anisotropy is for 0 K, and includes the dipolar energy. We haven't tested the orbital moments against measurements.", "The remaining notes are on the crystal's structure and ground state.", "r²SCAN puts the magnetic metals Cr, Fe and Co too low in energy beside many of their compounds, so one that has been made can seem unstable, most of all where that element is among its competing phases.", "r²SCAN can give a metal moments that are too large, or that the real one lacks, and can choose the wrong order."], "structure": {"cell": {"a": 2.759, "b": 4.329, "c": 4.571}, "sites": [["Cr", "1a", 0, 0, 0], ["Mn", "1b", 0, 0.5, 0.3538], ["Ir", "1c", 0.5, 0, 0.5028], ["Ir", "1d", 0.5, 0.5, 0.8522]], "relaxed_in": "r²SCAN", "starting_structure": "a calculated one from the Open Quantum Materials Database"}, "values": {"anisotropy_constant_MJ_per_m3": 6.63, "anisotropy_energy_meV_per_magnetic_atom": 1.1, "easy_axis": "a", "hard_axis": "c", "direction_is_clear_of_the_k_point_error": true, "orbital_moments_μB": {"spins along a": {"Cr": 0.068, "Mn": 0.066}, "spins along b": {"Cr": 0.057, "Mn": 0.063}}}, "ground_state": {"method": "r²SCAN", "program": "dft", "energy_above_hull_meV_per_atom": 42, "magnetic_order": "antiferromagnetic"}, "notes_on_the_results": {"notes": ["Spin–orbit coupling is added to the collinear state by second variation. In r²SCAN the spin moments within atomic spheres are Cr ±2.70, Mn ±3.43 μB. The magnetic atoms are taken to be those of Cr and Mn.", "The easiest direction is a. Spins along b cost 1.13 meV per magnetic atom more, and along c, the hardest, 3.07. The barrier between the first two is K = 6.63 MJ/m³, to within about 0.23 from the k-points and how they are summed.", "In meV per magnetic atom, the energy along b less that along a is made of +1.23 from spin–orbit coupling in second variation with smearing, −0.08 from removing the smearing and −0.03 from the dipolar fields between the atoms (without a sample's shape). Half the change in each element's spin–orbit energy is Cr +0.05, Mn −0.05, Ir +1.11. That splits what two elements cause together equally between them, and would add up to the first part if second order were exact.", "Orbital moments are means over a site's atoms, projected on orthogonalised (Löwdin) atomic orbitals, in second variation, and positive where parallel to the atom's spin.", "The dipolar part is summed over the spin density of the run without spin–orbit coupling. It leaves out each atom's field on itself, taking an atom to be all the points that lie nearest to it.", "In its projected form, r²SCAN sees the spin density only along the direction that is being tested, so a tilt of the spins away from that direction has no exchange field.", "The finest k-mesh has 3,528 points. The directions' energies are summed on it by tetrahedra, which have no smearing but converge more slowly with the k-mesh. The density, the spin and orbital moments and the elements' shares have a Gaussian smearing of 0.1 eV. The PAW data and the cutoff, of 627 eV, are the defaults of the DFT code.", "The remaining notes are on the crystal's structure and ground state.", "The crystal lies 42 meV per atom above another structure of this formula, one from Alexandria in space group P4/mmm."]}, "run_times": {"this_property": ["r²SCAN single point (8 atoms, 441 k-points, spin-polarised): 61 s on 4 vCPUs (Intel Xeon).", "NumPy and SciPy, dipolar sum over the spin density: 5 s on 4 vCPUs (Intel Xeon).", "r²SCAN single point with force-theorem magnetic anisotropy, continued from the converged state (8 atoms, 441 k-points, 3,528-point k-mesh for the non-self-consistent bands, spin-polarised): 11 min on 4 vCPUs (Intel Xeon).", "Together these used 49 vCPU-minutes."]}}